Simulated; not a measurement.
{"formula": "CsGeCl3", "space_group": "R3m", "property": "piezoelectric response", "method": {"name": "r²SCAN+rVV10, from the Berry phases and stresses of strained cells, the Born charges and the vibrations at Γ, at 0 K, with the response to a field in r²SCAN", "program": "dft", "known_error": "In our tests of r²SCAN on three crystals like wurtzite, d₃₃ was 2 to 20% from the measured one, and a soft crystal's coefficients, or those whose electrons' and atoms' parts largely cancel, can be much further off."}, "notes": ["The coefficients are the independent ones of one domain, in Voigt's notation, with x along a and y in the plane of a and b. e is for a held strain, and d for a free crystal. Both change sign in the inverted crystal.", "The remaining notes are on the crystal's structure and ground state.", "The gap of a halide in r²SCAN+rVV10 is typically 25 to 35% too narrow, by our tests."], "structure": {"cell": {"a": 7.573, "c": 9.294}, "sites": [["Cs", "3a", 0, 0, 0], ["Ge", "3a", 0, 0, 0.4859], ["Cl", "9b", 0.1534, 0.8466, 0.3485]], "relaxed_in": "r²SCAN+rVV10", "starting_structure": "a calculated one from the Materials Project"}, "values": {"largest_longitudinal_e_C_per_m2": 0.5, "largest_longitudinal_d_pC_per_N": 13.1, "largest_shear_d_pC_per_N": 15.2, "size_of_hydrostatic_d_pC_per_N": 26.4, "largest_longitudinal_g_mV_m_per_N": 132, "largest_thickness_coupling_k2_percent": 9.5, "largest_shear_thickness_coupling_k2_percent": 3.7, "largest_clamped_film_e31f_C_per_m2": 0.14, "largest_harvesting_figure_GPa": 0.22, "e_C_per_m2": {"e15": -0.23, "e22": 0.14, "e31": -0.39, "e33": -0.44}, "d_pC_per_N": {"d15": -13.9, "d22": 3.1, "d31": -7.0, "d33": -12.5}, "elastic_constants_GPa": {"C11": 26.6, "C12": 7.2, "C13": 12.1, "C33": 21.4, "C44": 14.1, "C14": 5.5}}, "ground_state": {"method": "r²SCAN+rVV10", "program": "dft", "energy_above_hull_meV_per_atom": 0, "magnetic_order": "none"}, "notes_on_the_results": {"notes": ["The longitudinal e is largest in size along (x, y, z) = (0.00, −0.69, 0.72), at −0.50 C/m². Of that, +0.26 comes from the electrons with the atoms held, and −0.76 from the atoms' shifts, to which the vibration at 187 cm⁻¹ (64% Cl and 36% Ge, by kinetic energy) gives −0.39.", "A plate's most nearly longitudinal thickness vibration has a coupling k² of up to 9.5%, with the plate's normal along c. Along it, the static permittivity with the cell held is 9.5, and the stiffness against stretching is 21 GPa. A shear thickness vibration's k² is up to 3.7%, with the normal along (x, y, z) = (0.00, 0.97, 0.22). Its motion is along (x, y, z) = (0.00, −0.06, 1.00), with an e of 0.24 C/m² in size and a stiffness at zero field of 14.4 GPa. The static permittivity along that normal is 11.6.", "In a film that its substrate holds in the plane, the transverse coefficient e₃₁,f, which is the charge on its faces for a stretch in the plane, is up to 0.14 C/m² in size, with the film's normal along (x, y, z) = (0.00, −0.45, 0.89). With that normal, e₃₁,f is −0.14 C/m² for any stretch in the plane. Of the −0.14, +0.06 comes from the electrons with the atoms held, and −0.20 from the atoms' shifts, to which the vibration at 228 cm⁻¹ (65% Cl and 35% Ge, by kinetic energy) gives −0.28. The harvesting figure e₃₁,f²/ε is up to 0.22 GPa, with the normal along (x, y, z) = (0.00, 0.24, 0.97), where the film's relative permittivity is 10.6.", "In size, the largest longitudinal d is 13.1 pC/N, along (x, y, z) = (0.00, −0.59, 0.81). The largest voltage coefficient g of a plate with electrodes on its faces, which is d over the free crystal's permittivity, both along its normal, is 132 mV m/N, along (x, y, z) = (0.00, −0.44, 0.90). The largest shear coefficient of any cut is 15.2 pC/N in size, with the field along a, and the shear in a plane that contains the field. The hydrostatic coefficient, which is the polarisation that an equal pressure on all sides gives, is 26.4 pC/N in size. For a field along the polar axis, in whichever sense gives the larger result, the least of the three principal strain coefficients is 7.0 pC/N, so the crystal swells in every direction."]}, "run_times": {"this_property": ["r²SCAN+rVV10 finite-difference Γ-point phonons with their ground state (5 atoms, 108 k-points): 19 s on 16 vCPUs (AMD EPYC).", "r²SCAN DFPT permittivity and Born charges with their ground state (5 atoms, 108 k-points, 500-point k-mesh for the density and further k-points of its own for the field's response): 58 s on 4 vCPUs (AMD EPYC).", "r²SCAN+rVV10 single point with Berry-phase polarisation, 5 runs (5 atoms, 6×6×6 k-mesh): 9 to 13 s each on 4 vCPUs (AMD EPYC), summing to 61 s.", "Together these used 13 vCPU-minutes."]}}